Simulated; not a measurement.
{"formula": "KSnH", "space_group": "P2_1/m", "property": "relaxed structure and formation energy", "method": {"name": "r²SCAN+rVV10", "program": "dft", "known_error": "On layered crystals in our tests, it missed measured formation enthalpies by 0.08 eV per atom and volumes by 1.9% on average. Its competing phases and elements may have used any of our builds. Put on one zero, their energies agreed within 0.13 meV per atom in nine of ten, but about one magnetic run in fifty ended in another state."}, "notes": ["A learned potential took the relaxation's first steps, and DFT finished it. No distortion of lower symmetry was looked for, except any that an order of spins or orbitals brings, so the crystal may be unstable against one.", "The values with spin–orbit coupling rest on a further run, with no atom moved. All the others leave it out.", "The hull is built from a list of measured and predicted phases of these elements, in the same method. Most of those were relaxed by a learned potential and then loosely by DFT, which in a few left the potential's cell as it was.", "The formation energy leaves out zero-point energy, which matters with so much hydrogen.", "The formation energy is relative to bcc K, grey Sn and H₂ molecules."], "caution": "Some of these results are doubtful; see the notes after them.", "structure": {"cell": {"a": 5.355, "b": 4.595, "c": 7.095, "beta": 112.5}, "sites": [["K", "2e", 0.1624, 0.25, 0.2858], ["Sn", "2e", 0.4126, 0.25, 0.857], ["H", "2e", 0.0852, 0.25, 0.8759]], "relaxed_in": "r²SCAN+rVV10", "before_relaxation": {"source": "a guess, made by putting other elements into another crystal's structure, and relaxing or resizing it with learned potentials", "space_group": "P2_1/m", "cell": {"a": 5.431, "b": 4.629, "c": 7.152, "beta": 112.14}, "sites": [["K", "2e", 0.1539, 0.25, 0.2773], ["Sn", "2e", 0.4181, 0.25, 0.8571], ["H", "2e", 0.0983, 0.25, 0.8761]]}}, "values": {"formation_energy_eV_per_atom": -0.277, "energy_above_hull_meV_per_atom": 0, "cohesive_energy_eV_per_atom": 2.52, "band_gap_eV": 0.69, "gap_is_direct": true, "least_direct_gap_eV": 0.69, "density_g_per_cm3": 3.27, "volume_Å3_per_atom": 26.88, "magnetic_order": "none", "formation_energy_with_spin_orbit_eV_per_atom": -0.276, "band_gap_with_spin_orbit_eV": 0.65, "least_direct_gap_with_spin_orbit_eV": 0.65, "dimensions_of_bonding": 2, "is_polar": false, "nearest_neighbours_Å": {"Sn–H": 1.81, "K–H": 2.68}, "neighbours": {"K": "3 H (2 at 2.68 and 1 at 2.78 Å) and 6 Sn at 3.64 to 3.76 Å", "Sn": "1 H at 1.81 Å, 2 Sn at 2.97 Å (Sn–Sn–Sn 101°) and 6 K at 3.64 to 3.76 Å", "H": "1 Sn at 1.81 Å and 3 K (2 at 2.68 and 1 at 2.78 Å) [HSnK₃ tetrahedron, angles 107 to 118°]"}, "lowest_mixture_of_other_formulas": [{"formula": "KSn", "space_group": "I4_1/acd", "share_of_atoms": 0.667, "formation_energy_eV_per_atom": -0.38, "structure_is_from": "the Materials Project"}, {"formula": "H2", "space_group": "I4/mmm", "share_of_atoms": 0.333, "formation_energy_eV_per_atom": -0.004, "structure_is_from": "the Materials Project"}], "energy_above_that_mixture_meV_per_atom": -22}, "notes_on_the_results": {"notes": ["With a gap as narrow as this crystal's, r²SCAN+rVV10 can put the wrong valley lowest, as it does in Ge.", "The strongest bonds, judged by their lengths, form layers, and the shortest contact between those is K–Sn at 3.75 Å.", "Another structure of this formula, one from Alexandria in space group Ama2, lies 22 meV per atom above the crystal.", "The relaxed crystal is itself among the listed phases, one built by analogy with a form of RbSnH.", "No moments survive from a start with parallel spins.", "The band gap is direct, at the zone-boundary point k = (0, 0, 0.5). Here k is in the reciprocal axes of the conventional cell.", "At its size, the gap in r²SCAN+rVV10 is typically 20 to 40% too narrow, by our tests, and can be under half the real one."]}, "run_times": {"relaxation_and_ground_state": ["The learned potential PET-MAD, first guess at the structure, which DFT may not use (6 atoms): 12 s on 4 vCPUs (AMD EPYC).", "r²SCAN+rVV10 single point, 3 runs (6 atoms): from 6 s (72 k-points) to 7 s (216 k-points) on 4 vCPUs (AMD EPYC), summing to 20 s.", "r²SCAN+rVV10 relaxation (6 atoms, 120 k-points, 9 steps): 11 s on 16 vCPUs (AMD EPYC).", "r²SCAN+rVV10 single point with band energies (6 atoms, 150 k-points, bands at 225 k-points): 9 s on 16 vCPUs (AMD EPYC).", "r²SCAN+rVV10 single point with band energies, 2 runs (6 atoms, 150 k-points): 8 s (bands at 17 k-points) and 8 s (bands at 10 k-points) on 4 vCPUs (AMD EPYC).", "r²SCAN+rVV10+SOC single point with band energies (6 atoms, 72 k-points, bands at 15 k-points): 7 s on 16 vCPUs (AMD EPYC).", "Together these used 10 vCPU-minutes."]}}